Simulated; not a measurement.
{"formula": "Ba3Au4", "space_group": "R-3", "property": "Mössbauer parameters", "of": {"nucleus": "197Au"}, "method": {"name": "r²SCAN", "program": "dft", "known_error": "Those of linear gold(I) were 11 to 38% too small, and those of square-planar gold(III) up to 1.9 mm/s off, most of all where the measured one is near zero."}, "notes": ["Spin–orbit coupling is left out, which can move the gradients at and beside Au. In our tests it moved some heavy elements' by next to nothing, and Bi's in Bi₂Se₃ by over half.", "The line was fitted to shifts from −1.47 to +2.45 mm/s, so one outside that range may be further off."], "caution": "The crystal's structure or ground state is in some doubt; see the notes after the results.", "structure": {"cell": {"a": 15.003, "c": 6.617}, "sites": [["Ba", "18f", 0.0445, 0.2074, 0.2394], ["Au", "3a", 0, 0, 0], ["Au", "3b", 0, 0, 0.5], ["Au", "18f", 0.0529, 0.4459, 0.3911]], "relaxed_in": "r²SCAN", "starting_structure": "a calculated one, made by putting other elements into a structure from the Materials Project or the Crystallography Open Database and relaxing it with the learned potential PET-OMat"}, "values": {"sites": {"Au1": {"isomer_shift_mm_per_s": null, "quadrupole_splitting_mm_per_s": -1.97, "Vzz_1e21_V_per_m2": -18.6, "asymmetry": 0, "Vzz_axis": "along c (towards a neighbouring Au)"}, "Au2": {"isomer_shift_mm_per_s": null, "quadrupole_splitting_mm_per_s": -1.8, "Vzz_1e21_V_per_m2": -16.9, "asymmetry": 0, "Vzz_axis": "along c (towards a neighbouring Au)"}, "Au3": {"isomer_shift_mm_per_s": null, "quadrupole_splitting_mm_per_s": 1.28, "Vzz_1e21_V_per_m2": 11.3, "asymmetry": 0.62, "Vzz_axis": "towards a neighbouring Ba"}}}, "ground_state": {"method": "r²SCAN", "program": "dft", "energy_above_hull_meV_per_atom": 24, "magnetic_order": "none"}, "notes_on_the_results": {"notes": ["The parameters are for atoms at rest. Velocities are for the γ ray of 77.3 keV. The splitting has the sign of eQVzz, for the ground level's tabulated quadrupole moment Q of +547 mb (Stone, IAEA, INDC(NDS)-0833, 2021). A site's number counts its element's sites in the structure's order.", "At Au1 the isomer shift comes out as +8.81 mm/s.", "At Au2 the isomer shift comes out as +8.21 mm/s.", "At Au3 the isomer shift comes out as +6.95 mm/s.", "By Löwdin's projections in the DFT code, Au1's d orbitals hold 9.71 electrons, and dxy + dx²−y² − (dxz + dyz)/2 − dz² is −0.02, with z along the axis of Vzz; Au2's d orbitals hold 9.73 electrons, and dxy + dx²−y² − (dxz + dyz)/2 − dz² is −0.01, with z along the axis of Vzz; Au3's d orbitals hold 9.74 electrons, and dxy + dx²−y² − (dxz + dyz)/2 − dz² is +0.01, with z along the axis of Vzz. These counts move charge from anions to cations, so they compare only between sites with like neighbours, and to about 0.03 electron. A positive imbalance makes Vzz more positive, but uneven p orbitals, which aren't counted, often outweigh it.", "The isomer shift is against a source in Pt, from the density at the nucleus by a straight line that is fitted to the measured shifts of 12 sites. It misses those by nearly a fifth of their range, so the shift isn't given as a value.", "The remaining notes are on the crystal's structure and ground state.", "Another structure of this formula, one built by analogy with a form of Ba₃PdAu₃, in space group Immm, lies 22 meV per atom below the crystal."]}, "run_times": {"this_property": ["r²SCAN single point with electric field gradients (14 atoms, 490 k-points): 2.7 min on 4 vCPUs (Intel Xeon).", "r²SCAN single point with electric field gradients on a coarser k-mesh as a check (14 atoms, 250 k-points): 63 s on 4 vCPUs (Intel Xeon).", "r²SCAN single point (14 atoms, 250 k-points): 36 s on 16 vCPUs (Intel Xeon).", "Together these used 25 vCPU-minutes."]}}